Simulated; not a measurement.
{"formula": "C14H24O2", "space_group": "P2_1", "property": "band gap", "method": {"name": "HSE06, without phonons or spin–orbit coupling, but for the values that name the coupling", "program": "dft", "known_error": "In our tests on crystals of molecules or rare-gas atoms, HSE06's gap was 2 to 4.6 eV narrower than our G₀W₀'s and 3.8 narrower than one measured band gap, though 0.3 above one edge of absorption."}, "notes": ["Coordinates of k are in the reciprocal axes of the conventional cell."], "structure": {"cell": {"a": 6.375, "b": 9.181, "c": 10.154, "beta": 97.7}, "sites": [["C", "2a", 0.0507, 0, 0.0946], ["C", "2a", 0.1197, 0.9483, 0.2335], ["C", "2a", 0.1825, 0.7548, 0.6126], ["C", "2a", 0.1869, 0.108, 0.6439], ["C", "2a", 0.1838, 0.899, 0.8908], ["C", "2a", 0.2186, 0.0107, 0.0041], ["C", "2a", 0.2241, 0.1648, 0.9466], ["C", "2a", 0.3654, 0.9111, 0.8072], ["C", "2a", 0.3785, 0.0649, 0.7445], ["C", "2a", 0.3804, 0.781, 0.712], ["C", "2a", 0.3997, 0.1764, 0.8592], ["C", "2a", 0.4061, 0.4481, 0.4223], ["C", "2a", 0.4198, 0.5711, 0.3227], ["C", "2a", 0.4218, 0.3008, 0.3561], ["H", "2a", -0.0119, 0.9454, 0.2917], ["H", "2a", 0.0295, 0.9188, 0.8319], ["H", "2a", 0.0362, 0.087, 0.6801], ["H", "2a", 0.0412, 0.7483, 0.6625], ["H", "2a", 0.0692, 0.1885, 0.8903], ["H", "2a", 0.1556, 0.8393, 0.5368], ["H", "2a", 0.1905, 0.84, 0.2299], ["H", "2a", 0.1943, 0.2249, 0.6239], ["H", "2a", 0.179, 0.7894, 0.9324], ["H", "2a", 0.183, 0.0526, 0.5488], ["H", "2a", 0.1999, 0.6512, 0.5627], ["H", "2a", 0.2473, 0.0193, 0.279], ["H", "2a", 0.2506, 0.2443, 0.0272], ["H", "2a", 0.2557, 0.4541, 0.4629], ["H", "2a", 0.2837, 0.5629, 0.2442], ["H", "2a", 0.2866, 0.2883, 0.2778], ["H", "2a", 0.304, 0.6187, 0.8296], ["H", "2a", 0.3718, 0.9885, 0.0628], ["H", "2a", 0.4027, 0.2868, 0.8178], ["H", "2a", 0.4091, 0.6776, 0.3701], ["H", "2a", 0.4128, 0.2116, 0.4265], ["H", "2a", 0.4482, 0.6589, 0.0786], ["H", "2a", 0.4704, 0.9595, 0.4921], ["H", "2a", 0.5117, 0.9019, 0.8778], ["O", "2a", 0.1328, 0.5347, 0.9437], ["O", "2a", 0.4253, 0.6504, 0.7881]], "relaxed_in": "r²SCAN+rVV10", "starting_structure": "a measured one from the Crystallography Open Database"}, "values": {"band_gap_eV": 5.53, "gap_type": "indirect, but nearly direct", "valence_top_at": "zone-boundary point k = (0.5, 0, 0)", "conduction_bottom_at": "zone-boundary point k = (0.5, 0, −0.5)", "least_direct_gap_eV": 5.56, "least_direct_gap_at": "zone-boundary point k = (0.5, 0, 0)", "band_gap_with_spin_orbit_eV": 5.53}, "ground_state": {"method": "r²SCAN+rVV10", "program": "dft", "energy_above_hull_meV_per_atom": 81, "band_gap_eV": 4.24, "magnetic_order": "none"}, "notes_on_the_results": {"notes": ["Spin–orbit coupling doesn't change the gap in r²SCAN on this structure, and so is taken not to change HSE06's.", "The remaining notes are on the crystal's structure and ground state.", "Its volume ends 6% smaller than in the measured structure from which it began. The calculation leaves out thermal and zero-point expansion."]}, "run_times": {"this_property": ["HSE06 single point with band energies (80 atoms, 12 k-points, bands at 7 k-points): 39 s on 16 vCPUs (AMD EPYC).", "r²SCAN single point, 2 runs (80 atoms): 11 s (16 k-points) and 19 s (60 k-points) on 16 vCPUs (Intel Xeon).", "r²SCAN single point with band energies, 2 runs (80 atoms, 16 k-points): 26 s (bands at 30 k-points) and 46 s (bands at 70 k-points) on 16 vCPUs (Intel Xeon).", "r²SCAN+SOC single point with band energies (80 atoms, 16 k-points, with a search for the band edges over many further k-points): 4.7 min on 16 vCPUs (Intel Xeon).", "Together these used 1.9 vCPU-hours.", "Of these, the runs added for a study of the band edges with spin–orbit coupling (methods run: r²SCAN, r²SCAN+SOC) used 1.7 vCPU-hours.", "A calculation may also rest on runs that weren't added for it."]}}